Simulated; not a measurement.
{"formula": "LaNiIn4", "space_group": "Cmcm", "property": "surface energy and work function", "of": {"face": "(1 1 2)", "termination": "In, with Ni at 0.17 Å beneath it as cut"}, "method": {"name": "r²SCAN on a slab", "program": "dft", "known_error": "In our r²SCAN tests, work functions were 0.2 eV too low on average and up to 0.7 (37 faces of 16 crystals), and five elements' mean surface energies within 21% of measurement; compounds' are untested."}, "notes": ["The slab has no spin, so any moment that Ni would take up at the face is left out.", "The surface stress is rough: in our test on one face of a metal, it went from 0.8 to 1.9 N/m with the mesh and the thickness.", "The cut breaks 14.1 In–In (2.90 to 3.62 Å), 14.1 La–In (3.36 to 3.68 Å), 6.0 Ni–In (2.59 to 2.75 Å) and 2.0 La–Ni (3.48 Å) bonds per nm², for the two new faces together.", "The slab is bare and stoichiometric. A learned potential (PET-OMat) chose its cut and starting positions, from which r²SCAN relaxed it. A reconstruction may have been missed, and no other thickness was tried."], "values": {"surface_energy_J_per_m2": 0.84, "work_function_eV": 3.95, "tensile_surface_stress_averaged_over_directions_N_per_m": 1.4, "outer_atoms_move_out_from_slab_middle_A": {"In": -0.03}}, "structure": {"cell": {"a": 4.497, "b": 16.949, "c": 7.24}, "sites": [["La", "4c", 0, 0.3831, 0.25], ["Ni", "4c", 0, 0.7263, 0.25], ["In", "4a", 0, 0, 0], ["In", "4c", 0, 0.5768, 0.25], ["In", "8f", 0, 0.1899, 0.0495]], "relaxed_in": "r²SCAN", "starting_structure": "a measured one from the Crystallography Open Database", "slab": {"atoms": 48, "thickness_A": 11.1, "surface_cell": {"a": 8.77, "b": 11.55, "gamma": 101.5}}}, "ground_state": {"method": "r²SCAN", "program": "dft", "energy_above_hull_meV_per_atom": 0, "magnetic_order": "none"}, "run_times": {"this_property": ["The learned potential PET-OMat, first guess at the structure, which DFT may not use (12 atoms): 12 s on 4 vCPUs (AMD EPYC).", "The learned potential PET-OMat, screening and relaxations of candidate slabs, 3 runs (at most 112 atoms): from 25 s (1 face) to 4.2 min (14 faces) on 16 vCPUs, summing to 5.4 min.", "r²SCAN relaxation in a fixed cell, 4 runs (cell with vacuum, 5 steps): from 38 s (24 atoms, 45 k-points) to 1.9 min (48 atoms, 20 k-points) on 16 vCPUs (AMD EPYC), summing to 4.2 min.", "r²SCAN single point, 8 runs: from 32 s (12 atoms, 832 k-points) to 2.1 min (48 atoms, 35 k-points, cell with vacuum) on 16 vCPUs (AMD EPYC), summing to 9.5 min.", "Together these used 5.1 vCPU-hours.", "These runs were for 4 cuts of its faces together."]}}